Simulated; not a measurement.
{"formula": "YSi", "space_group": "Cmcm", "property": "relaxed structure and ground state", "method": {"name": "PBE0", "program": "dft", "in_general": "The crystal is relaxed with density functional theory in a plane-wave PAW code, using PBE0, a hybrid functional with a quarter of exact exchange, with spin. DFT starts from a learned potential's guess (PET-MAD or PET-OMat) where that lies near the starting structure, and from the starting structure too where the guess goes far. A few collinear magnetic orders are tried wherever a moment survives, and the relaxation keeps the starting symmetry unless such an order lowers it. All this is at 0 K, for perfectly ordered crystals, without zero-point energy, spin–orbit coupling, a Hubbard U or long-range dispersion forces. Here r²SCAN relaxes each crystal first and searches its magnetic orders. PBE0 then relaxes it again on a coarser k-mesh, and its energy is corrected to the usual mesh by the change that r²SCAN shows between the two. In HSE06, where we tested it, that leaves an error of about 2 meV per atom in an insulator, and up to 20 in a metal. Where both functionals give a crystal no moments and a gap of over 0.15 eV, and r²SCAN shows that the coarser mesh displaces its structure, that is corrected in the same way."}, "notes": ["PBE0 began from r²SCAN's result, and ran on a coarser k-mesh. Its energy is corrected to the usual mesh by the change that r²SCAN shows between the two, which in a metal leaves it uncertain by 5 to 20 meV per atom."], "values": {"volume_Å3_per_atom": 21.46, "density_g_per_cm3": 4.53, "formation_energy_eV_per_atom": -0.906, "band_gap_eV": 0.0, "magnetic_order": "none"}, "structure": {"cell": {"a": 4.272, "b": 10.536, "c": 3.815}, "sites": [["Y", "4c", 0, 0.1404, 0.25], ["Si", "4c", 0, 0.4241, 0.25]], "relaxed_in": "PBE0", "starting_structure": "a calculated one from the Materials Project", "before_relaxation": {"space_group": "Cmcm", "cell": {"a": 4.287, "b": 10.568, "c": 3.834}, "sites": [["Y", "4c", 0, 0.1406, 0.25], ["Si", "4c", 0, 0.4245, 0.25]]}}, "notes_on_the_results": {"notes": ["Relaxed YSi: space group Cmcm, 4 atoms in the primitive cell, 21.46 Å³ per atom, 4.53 g/cm³", "Neighbours: Y has 7 Si (4 at 2.94, 1 at 2.99 and 2 at 3.12 Å) and 6 Y (2 at 3.52 and 4 at 3.68 Å). Si has 2 Si at 2.49 Å (100° apart) and 7 Y (4 at 2.94, 1 at 2.99 and 2 at 3.12 Å).", "Formation energy: −0.906 eV per atom, from hcp Y (space group P6_3/mmc, ferromagnetic in the lowest state that our search found in PBE0, unlike the real metal) and Si (space group Fd-3m).", "Magnetism: no moments. No lower state with moments came from a search in r²SCAN.", "r²SCAN had relaxed the crystal to 21.73 Å³ per atom.", "Band gap (PBE0): none, so it is a metal."]}, "run_times": {"this_calculation": ["r²SCAN single point, 12 runs: from 2 s (4 atoms, 120 k-points, spin-polarised) to 20 s (8 atoms, 210 k-points, spin-polarised, light settings) on 4 vCPUs, summing to 86 s.", "r²SCAN single point, 2 runs (8 atoms, spin-polarised, light settings): 5 s (256 k-points) and 7 s (192 k-points) on 16 vCPUs (AMD EPYC).", "r²SCAN relaxation (4 atoms, 448 k-points, 5 steps): 7 s on 4 vCPUs (Intel Xeon 6975P-C).", "r²SCAN relaxation (4 atoms, 2,496 k-points, 5 steps): 12 s on 16 vCPUs (Intel Xeon).", "PBE0 relaxation (4 atoms, 256 k-points, 5 steps): 3.2 min on 16 vCPUs (AMD EPYC).", "Together these used 64 vCPU-minutes."]}}